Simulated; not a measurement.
{"formula": "GeSe2", "space_group": "P2_1/c", "property": "point defect", "of": {"defect": "Al on Ge's site", "site": ["Ge", "4e", 0.326, 0.6903, 0.2269]}, "method": {"name": "HSE06 supercell at one k-point, with the atoms relaxed from where r²SCAN+rVV10 left them after a search in PBEsol, and corrected for its size, with r²SCAN+rVV10's changes of energy in a larger supercell of 192 atoms", "program": "VASP 6.6.1, with our DFT code for the band gap and the permittivities, and pydefect 0.10.1 for the correction", "known_error": "Only two deep acceptors' levels were checked, which were 0.06 and 0.13 eV deeper than measured; it binds localised holes less deeply than our study in r²SCAN, by up to 2 eV in the widest gaps; those tests had no larger supercell and no relaxation in the hybrid."}, "notes": ["This Al has no valence electron left to give once the defect's charge is −1, so at +1 the further holes are on the host's atoms, some of which may have formed a new bond. Only the nearest neighbours are listed, so longer bonds may be left out. An element's sites are numbered in the order in which the structure lists them.", "The remaining notes are on the crystal's structure and ground state.", "A real form can lie above another if it is made at high pressure or temperature. DFT can also misrank two forms, as r²SCAN puts rutile above anatase, and hcp Co above bcc.", "The gap in r²SCAN+rVV10 is typically 20 to 30% too narrow, by our tests."], "caution": "Some of these results are doubtful; see the notes after them.", "structure": {"cell": {"a": 7.035, "b": 16.937, "c": 11.844, "beta": 90.84}, "sites": [["Ge", "4e", 0.1708, 0.1492, 0.2772], ["Ge", "4e", 0.1592, 0.5005, 0.2994], ["Ge", "4e", 0.342, 0.1537, 0.7216], ["Ge", "4e", 0.326, 0.6903, 0.2269], ["Se", "4e", 0.0824, 0.6605, 0.0948], ["Se", "4e", 0.1585, 0.2449, 0.1334], ["Se", "4e", 0.174, 0.0223, 0.1927], ["Se", "4e", 0.2296, 0.116, 0.9019], ["Se", "4e", 0.2774, 0.0358, 0.6195], ["Se", "4e", 0.326, 0.6775, 0.791], ["Se", "4e", 0.3278, 0.6071, 0.3863], ["Se", "4e", 0.4259, 0.1705, 0.4034]], "relaxed_in": "r²SCAN+rVV10", "starting_structure": "a calculated one from the Materials Project"}, "values": {"host_band_gap_eV": 2.52, "stable_charges": [1, -1], "transition_levels": [{"charges": "+1/-1", "above_valence_band_eV": 0.54, "below_conduction_band_eV": 1.98}]}, "ground_state": {"method": "r²SCAN+rVV10", "program": "our DFT code", "energy_above_hull_meV_per_atom": 9, "magnetic_order": "none"}, "notes_on_the_results": {"notes": ["Charges from +1 to −1 were calculated, in a supercell of 96 atoms whose images lie 13.7 Å apart. There, at one mean-value k-point, away from Γ, VASP relaxed 65 defect structures with PBEsol, and then, with r²SCAN+rVV10, the best at each charge that the defect held. A relaxation stops, often at its first step in the second functional, once it is predicted to gain under 4 meV more in the first or 8 meV in the second, and that gain is counted. One that runs out of steps may have up to 50 meV left. The size correction (after Kumagai and Oba) uses a static permittivity of 5.4 to 9.5 by axis. Each of three sites of Ge had its own search through the charges. The numbers here are for the site Ge4, on which the defect costs least in r²SCAN+rVV10, to within 0.05 eV, at a charge of 0. Of the four sites that Ge has, only three were calculated.", "VASP then relaxed the perfect cell and four of the defect's structures in HSE06, on the same lattice but without dispersion forces. The perfect cell's atoms moved by up to 0.03 Å, which gained 0.13 eV, and the defect's structures were given the same moves beforehand. The valence-band top is the perfect cell's highest level, moved by r²SCAN's step from its k-point to the true top. The gap of 2.52 eV is HSE06's by our DFT code on r²SCAN's structure, plus the 0.08 eV by which relaxing widened it at the cell's k-point.", "With r²SCAN+rVV10, VASP also relaxed the states that are stable or nearly so in a larger supercell, of 192 atoms whose images lie 18.3 Å apart, and corrected them likewise. That changed their energies by −0.06 eV at +1, −0.01 eV at 0 and −0.03 eV at −1. HSE06 wasn't run in that cell, and its energies at those charges are given the same changes.", "As the Fermi level rises through the gap, the defect's charge goes from +1 to −1. (+1/−1) lies 0.54 eV above the valence-band top and 1.98 eV below the conduction-band bottom. It takes more than one electron at once (negative U), and there the charge 0 lies 0.20 eV higher.", "Counting from the valence-band top, the study from r²SCAN+rVV10's energies, in HSE06's gap of 2.44 eV on r²SCAN's structure, has (+1/0) unsettled at 0.12 eV; (0/−1) at 0.60 eV. That study's energy at a charge of 0 isn't plain r²SCAN's, whose self-interaction tends to spread a carrier. The trapped hole's energy is taken from its orbital, as calculated in the same structure without that carrier.", "At a charge of −1, it has 4 Se at 2.38 Å, where Ge had 4 Se at 2.35 Å. At a charge of +1, it has 4 Se at 2.31 to 2.57 Å, where Ge had 4 Se at 2.35 Å (of which 1 Se is now 2.98 Å away), and lies 1.3 Å off the site, and one Se atom has moved 1.1 Å towards the defect's site.", "The defect's own relaxation in HSE06 gained 0.03 eV at +1, 0.01 eV at 0 and 0.01 eV at −1. With self-interaction taken out, the study in r²SCAN traps a hole 0.60 eV from the valence-band top, at a charge of 0. Methods can differ by half an eV or more on such a carrier, even on one structure.", "The following capture's numbers are only for information, and aren't settled, since one of its two states isn't counted as stable. At a charge of 0 the defect can capture an electron from the conduction-band bottom, which frees 2.18 eV. The atoms then move, by 3.6 amu^½ Å in mass-weighted distance, and give 0.25 eV to phonons, so the emission peaks at 1.93 eV. Of that relaxation, 0.05 eV is the correction for the cell's size, mostly for the ions' polarisation beyond it. The motion and its forces are only those within the cell. By the forces that set off that motion, the phonons' mean energy is 29 meV, and so the Huang–Rhys factor is 8.5. That makes the band 0.20 eV wide at half its height in the cold, and 0.28 eV at 300 K. The two states' parabolas cross 3.8 eV up, which is the classical barrier to capture without light. Any error in HSE06's gap passes into these energies. This capture is at the level (0/−1), 0.34 eV above the valence-band top and 2.18 eV below the conduction-band bottom. That isn't among the levels above, since the state at a charge of 0 misses being stable by 0.20 eV where it comes nearest. In that state, with one unpaired electron and 43% of the atoms' spin on one Se, it has 4 Se at 2.35 to 2.43 Å, where Ge had 4 Se at 2.35 Å.", "The levels on the other sites are only for information, and are from r²SCAN+rVV10's energies in the first supercell, counted from HSE06's valence-band top. On Ge1 it costs 0.03 eV more in mid-gap, and has (+1/0) unsettled at 0.37 eV; (0/−1) at 0.64 eV. On Ge2 it costs 0.08 eV more in mid-gap, and has (0/−1) at 0.66 eV.", "HSE06 often makes so wide a gap too narrow, by a few tenths of an eV or, in the widest, by over 2 eV, so levels may lie further from one edge or both than is given, and one just inside the true gap may be missed.", "The remaining notes are on the crystal's structure and ground state.", "The crystal lies 9 meV per atom above another structure of this formula, one from the Materials Project in space group I-42d, whose strongest bonds, judged by their lengths, form a three-dimensional network."]}, "run_times": {"this_property": ["Our DFT code, r²SCAN single point (48 atoms, 8 k-points): 43 s on 4 vCPUs (AMD EPYC 9R45).", "Our DFT code, r²SCAN single point (48 atoms, 36 k-points): 36 s on 16 vCPUs (AMD EPYC).", "Our DFT code, r²SCAN single point with band energies, 4 runs (48 atoms): from 37 s (8 k-points, bands at 10 k-points) to 62 s (8 k-points, bands at 27 k-points) on 16 vCPUs (Intel Xeon), summing to 3.1 min.", "Our DFT code, HSE06 single point with band energies (48 atoms, 4 k-points, bands at 2 k-points): 50 min on 32 vCPUs (AMD EPYC).", "Our DFT code, r²SCAN DFPT Γ-point phonons, permittivity and Born charges with their ground state (48 atoms, 12 k-points, 30-point k-mesh for the density and further k-points of its own for the field's response): 30 min on 16 vCPUs (Intel Xeon).", "pydefect, finite-size charge corrections, 97 runs: 2 to 7 s each on 4 vCPUs, summing to 4.6 min.", "Its runs, timed or not, include those on the perfect crystal, and the semilocal search for the defect's structures."]}}